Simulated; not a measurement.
{"formula": "Ba7Sn(BO3)6", "space_group": "R-3", "property": "surface energy and band edges", "of": {"face": "(1 1 -2 0)", "termination": "half a plane of Ba2O2, with Ba at 0.70 Å beneath it as cut"}, "method": {"name": "r²SCAN on a slab, with HSE06 for the band edges that are marked so", "program": "dft", "known_error": "In our tests on ten faces, ionisation energies were on average 0.4 eV off in HSE06 and 0.8 in r²SCAN, and up to 1.1 and 1.7 too low (MgO), and seven faces' affinities 0.3 and 0.4 eV off on average, and up to 0.9 and 1.2; the surface energy is untested."}, "notes": ["The band edges are the crystal's own, and leave out the face's states in the gap.", "The cut leaves half of one plane on each side, and a face that ends in a whole plane can have very different values.", "The cut breaks 22.0 Ba–O (2.64 to 3.08 Å) bonds per nm², for the two new faces together.", "The slab is bare and stoichiometric. A learned potential (PET-OMat) chose its cut and starting positions, from which r²SCAN relaxed it, with its middle held. A reconstruction may have been missed.", "The values leave out spin–orbit coupling.", "The remaining notes are on the crystal's structure and ground state.", "The gap in r²SCAN is typically 20 to 30% too narrow, by our tests."], "caution": "Some of these results are doubtful; see the notes after them.", "values": {"surface_energy_J_per_m2": 0.78, "ionisation_energy_eV": 3.79, "electron_affinity_eV": -0.53, "ionisation_energy_hse06_eV": 4.56, "electron_affinity_hse06_eV": -0.87, "filled_surface_states_above_valence_top_eV": 0.17, "tensile_surface_stress_averaged_over_directions_N_per_m": 0.7, "outer_atoms_move_out_from_slab_middle_A": {"Ba": -0.21, "O": -0.17}}, "structure": {"cell": {"a": 13.11, "c": 9.603}, "sites": [["Ba", "3a", 0, 0, 0], ["Ba", "18f", 0.0357, 0.4665, 0.3037], ["Sn", "3b", 0, 0, 0.5], ["B", "18f", 0.0571, 0.1913, 0.2518], ["O", "18f", 0.0067, 0.2537, 0.2021], ["O", "18f", 0.0315, 0.1494, 0.3907], ["O", "18f", 0.0383, 0.866, 0.1755]], "relaxed_in": "r²SCAN", "starting_structure": "a measured one from the Crystallography Open Database", "slab": {"atoms": 96, "thickness_A": 19.7, "surface_cell": {"a": 8.22, "b": 9.6, "gamma": 67.1}}}, "ground_state": {"method": "r²SCAN", "program": "dft", "energy_above_hull_meV_per_atom": 0, "magnetic_order": "none"}, "notes_on_the_results": {"notes": ["Relaxing moves Ba atoms by up to 1.4 Å, so the values are of a face that has rearranged, and may no longer end as it was cut.", "The slab's lowest empty level lies 0.9 eV below the crystal's conduction band. It isn't counted as a state of the face, since it is bound by under 0.7 eV, if at all, and so probably spreads into the vacuum."]}, "run_times": {"this_property": ["The learned potential PET-OMat, first guess at the structure, which DFT may not use (32 atoms): 15 s on 4 vCPUs (AMD EPYC).", "The learned potential PET-OMat, screening and relaxations of candidate slabs, 4 runs: from 2.7 min (at most 128 atoms, 1 face) to 28 min (at most 128 atoms, 13 faces) on 16 vCPUs (AMD EPYC), summing to 46 min.", "r²SCAN single point, 12 runs: from 16 s (64 atoms, 4 k-points, cell with vacuum) to 18 min (160 atoms, 36 k-points, cell with vacuum) on 16 vCPUs (Intel Xeon), summing to 56 min.", "r²SCAN single point, 3 runs (32 atoms): from 39 s to 55 s (both of those: 36 k-points) on 4 vCPUs (Intel Xeon), summing to 2.5 min.", "r²SCAN single point (64 atoms, 9 k-points, cell with vacuum): 3 s on one H100 GPU.", "r²SCAN relaxation in a fixed cell, 5 runs (cell with vacuum): from 32 s (64 atoms, 4 k-points, 8 steps) to 4.1 min (96 atoms, 16 k-points, 7 steps) on 16 vCPUs, summing to 10 min.", "r²SCAN relaxation in a fixed cell (64 atoms, 4 k-points, cell with vacuum, 8 steps): 83 s on 4 vCPUs (Intel Xeon 6975P-C).", "r²SCAN single point with band energies, 2 runs (96 atoms, 9 k-points, cell with vacuum): 86 s (bands at 17 k-points) and 4.0 min (bands at 20 k-points) on 16 vCPUs (Intel Xeon).", "r²SCAN single point with band energies (32 atoms, 3×3×3 k-mesh, bands at 1 k-point): 20 s on 4 vCPUs (Intel Xeon).", "HSE06 single point with band energies (32 atoms, 3×3×3 k-mesh, bands at 1 k-point): 44 s on 16 vCPUs (AMD EPYC).", "HSE06 single point, 2 runs (64 atoms, 4 k-points, cell with vacuum): 1.9 to 2.1 min each on 16 vCPUs (Intel Xeon).", "Together these used 33 vCPU-hours and 3 s of an H100.", "These runs were for 4 cuts of its faces together."]}}